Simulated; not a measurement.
{"formula": "BaSn2BrF5", "space_group": "P4/nmm", "property": "refractive index and optical absorption", "method": {"name": "r²SCAN by independent particles, moved to HSE06's gap, without excitons, local fields, phonons or spin–orbit coupling", "program": "dft", "known_error": "In our tests on 54 crystals with direct gaps over 1.2 eV, it missed the refractive index measured below the gap by 3% on average, while Abbe numbers were about a quarter too high, and absorption near the edge was often only half the measured."}, "notes": ["The onsets share the error of HSE06's gap. In our tests on 31 oxides and halides of Zn, Cd, Ga, In, Ge, Sn or Sb, HSE06's gap was nearly always narrower than the measured one, by 0.55 eV on average.", "The remaining notes are on the crystal's structure and ground state.", "The gap of a halide in r²SCAN is typically 25 to 35% too narrow, by our tests."], "caution": "Some of these results are doubtful; see the notes after them.", "values": {"refractive_index_at_long_wavelengths": 1.99, "electronic_permittivity": 3.94, "refractive_index_at_589_nm": 2.06, "refractive_index_at_589_nm_by_polarisation": {"across c": 2.09, "along c": 1.99}, "birefringence_at_long_wavelengths": 0.08, "birefringence_at_589_nm": 0.103, "abbe_number": 18, "onset_of_direct_absorption_at_1_per_μm_eV": 3.87, "onset_above_band_gap_eV": 0.41, "onset_of_direct_absorption_at_10_per_μm_eV": 4.35, "direct_absorption_at_589_nm_per_μm": 0, "efficiency_of_an_ideal_solar_cell_0.5_μm_thick_by_direct_absorption_percent": 0.1}, "structure": {"origin_choice": 2, "cell": {"a": 5.865, "c": 9.553}, "sites": [["Ba", "2a", 0.75, 0.25, 0], ["Sn", "2c", 0.25, 0.25, 0.2747], ["Sn", "2c", 0.25, 0.25, 0.6751], ["Br", "2b", 0.75, 0.25, 0.5], ["F", "2c", 0.25, 0.25, 0.0464], ["F", "8j", 0.0169, 0.0169, 0.8098]], "relaxed_in": "r²SCAN", "starting_structure": "a calculated one from the Open Quantum Materials Database"}, "ground_state": {"method": "r²SCAN", "program": "dft", "energy_above_hull_meV_per_atom": 0, "magnetic_order": "none"}, "notes_on_the_results": {"notes": ["Every transition is moved up by 0.52 eV, which makes the least direct gap 3.81 eV, as in HSE06. The band gap in HSE06 is 3.47 eV, and without phonons nothing is absorbed between the two.", "The transition across r²SCAN's least direct gap, at Γ, is allowed: its Kane energy 2|p|²/m is 1.48 eV, as a mean over polarisations (0.00 across c and 4.4 along c).", "Some polarisation reaches 1 per μm at 3.81 eV, and at 3.92 eV all of them do, a spread of 0.11 eV. By axis, it is first reached at 3.92 eV across c and 3.81 eV along c.", "Up to 11 eV, the mean ε₂, smoothed by 0.1 eV, has peaks of 4.2 at 4.7 eV, 8.2 at 6.2 eV and 2.5 at 9.7 eV.", "Spin–orbit coupling, which is left out, narrows the least direct gap by 0.05 eV, and may move the onsets by as much."]}, "run_times": {"this_property": ["HSE06 single point with band energies (18 atoms, 32 k-points, bands at 2 k-points): 14 s on 16 vCPUs (AMD EPYC).", "r²SCAN single point with independent-particle optics (18 atoms, 75 k-points, 155 bands, k·p interpolation between the k-points): 89 s on 4 vCPUs (Intel Xeon).", "r²SCAN single point with independent-particle optics (18 atoms, 75 k-points, 1 k-point for the optics, 42 empty bands): 28 s on 4 vCPUs (Intel Xeon).", "Together these used 12 vCPU-minutes."]}}